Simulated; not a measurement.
{"material": "amorphous SiO₂/largely crystalline HfO₂ with an oxide layer of 75% Sc and 25% V", "family": "dipole layers between amorphous silica and largely crystalline hafnia", "design": {"dopant": "V", "codopant": "Sc", "share": 75}, "added_cations_1e14_per_cm2": {"Sc": 5.44, "V": 1.81}, "method": "Learned potentials made this structure. NEP89 quenched the two films, and PET-MAD relaxed them, and then, with every mass set to 25 u, melted the middle of the stack at 5000 K, held it at 3200 K for 4.5 ps, cooled it to 1400 K in 9 ps and then to 100 K, and relaxed it. r²SCAN at 500 eV (PAW, Γ point, dipole correction) then relaxed it for up to 12 steps, towards 0.12 eV/Å. Atoms tagged 0 stayed where the potentials put them, and those tagged 2 moved as one body. The undoped stacks' and crystalline oxides' values were calculated beforehand in the DFT code, with the same PAW files. A threshold shift is the vacuum step of a blank, which is the same stack with a layer of HfO₂, less this stack's.", "check_against_measurements": "This method missed its check: for six elements, differences between mean shifts were 0.32 V off, where 0.25 was allowed and predicting no change gives 0.44. That supports a large change's direction, and not its size. The other quantities are unchecked. Measured with Sc alone, in other stacks: −0.05 V for a whole film of its oxide, with fixed charge taken out (Adachi et al., ECS Transactions 11(4), 157, 2007). No measured shift was compared for V.", "limits": "There is no silicon channel, gate metal or fixed charge, and the layer was put at the interface by hand. The potentials have no explicit long-range electrostatics. PET-MAD's energies favour large dipoles more than r²SCAN's do, so it probably exaggerates differences between layers. The slab's free faces can set its gap. The melt's height is fixed by an assumed volume for each oxide, which the added thickness mostly repeats.", "note": "This is one small glass. Its step scatters from glass to glass by 0.6 to 1.2 V, depending on the layer, so only the mean of many is a prediction. A state's shares are as the DFT code divides it among the atoms, and another division would give other shares.", "zero_of_the_shifts": "The blank only adds HfO₂ to HfO₂, which should shift nothing, yet its vacuum step lies 0.26 ± 0.05 V from that of the stack with no layer, for an unknown cause. So the zero of these shifts is unsure by about that much, and those from the blank were mostly more negative than the measured ones. This layer's mean shift is negative from the blank and positive from the stack with no layer, so the calculation doesn't show which way it moves a threshold.", "threshold_shift_of_all_cells_V": {"mean": -0.195, "standard_error": 0.083, "cells": 126, "mean_from_the_stack_with_no_layer": 0.074}, "r2SCAN": {"vacuum_step_hafnia_less_silica_eV": -1.002, "slab_gap_eV": 2.529, "highest_filled_state_shares": {"O": 0.95, "Si": 0.0, "Hf": 0.05, "V": 0.0, "Sc": 0.0}, "lowest_empty_state_shares": {"O": 0.28, "Si": 0.01, "Hf": 0.0, "V": 0.68, "Sc": 0.03}, "threshold_shift_V": -1.384, "largest_force_left_eV_per_angstrom": 0.057, "dopants": {"Sc": {"effective_coordination_number": 4.19, "oxygen_bond_angstrom": 2.035, "share_of_its_oxygens_on_Si": 0.32, "share_of_its_oxygens_on_Hf": 0.56}, "V": {"effective_coordination_number": 3.86, "oxygen_bond_angstrom": 1.698, "share_of_its_oxygens_on_Si": 0.38, "share_of_its_oxygens_on_Hf": 0.12}}, "Si_O_Si_bridges": 43, "oxygens_on_one_Si": 10, "O_O_bonds": 0}, "structure_from_the_learned_potentials": {"cell_angstrom": [10.5, 10.5, 29.0], "elements": "O Si Si Si O O O Si O O O Si Si O Si O Si Si Si O Si O O Si O O O Si Si O O O O O Si O O Si O O Si O O O O Si O O Si O O O O Si O Si O O O Si Si O O Si O O O O O O O O Hf O O Hf O O O O Hf O O Hf Hf O Hf O O O Hf O Hf O O O O O Hf O Hf O O O Hf O O Hf O O Hf Hf O O Hf O O O O Hf Hf O O O O Hf O Hf O O Hf O O O Hf O O O Hf O Hf O O Hf O O V Sc O Sc O O O Sc Sc V O Sc O O Sc O O O O O", "tags": "1110001111100100011011100101100111000101100000110010101100000111001000012121221112122112221111122121211122121111212222112211112222121122222211211111111111111111111111", "positions_angstrom": [[4.246, 3.835, 12.48], [4.721, 4.811, 11.253], [6.617, 7.12, 9.125], [1.159, 3.825, 5.974], [6.919, 7.622, 5.99], [6.469, 1.469, 6.211], [10.091, 3.977, 9.846], [9.328, 2.632, 10.517], [1.869, 9.865, 13.085], [7.842, 10.158, 11.065], [4.919, 7.634, 13.059], [8.874, 3.632, 6.3], [10.361, 4.846, 8.475], [3.664, 6.745, 15.337], [3.841, 4.795, 5.778], [1.033, 4.197, 7.561], [7.846, 0.888, 6.889], [7.237, 0.758, 10.016], [4.144, 10.325, 10.127], [4.77, 3.497, 5.379], [7.651, 6.074, 11.434], [9.922, 1.302, 9.81], [1.042, 10.14, 10.756], [8.081, 8.376, 6.874], [1.217, 0.791, 8.211], [8.957, 5.373, 11.983], [1.856, 8.238, 7.392], [5.061, 7.391, 14.659], [0.366, 0.064, 9.372], [8.982, 2.022, 6.593], [10.392, 9.069, 8.843], [6.232, 5.247, 11.7], [3.818, 9.003, 11.072], [5.764, 7.733, 10.35], [2.26, 1.358, 7.108], [3.602, 4.779, 7.377], [3.718, 9.927, 8.601], [8.153, 9.17, 12.368], [2.317, 4.683, 5.186], [7.708, 2.303, 10.416], [3.051, 0.465, 12.613], [7.567, 8.204, 8.433], [1.594, 2.268, 5.959], [10.159, 4.002, 5.348], [4.715, 6.122, 5.456], [6.066, 3.047, 6.262], [3.851, 6.202, 11.205], [5.629, 0.474, 10.039], [0.318, 7.854, 7.867], [0.245, 6.421, 8.641], [2.37, 1.761, 13.417], [8.157, 9.908, 6.332], [4.455, 0.224, 13.297], [4.162, 3.597, 8.319], [9.658, 2.723, 12.092], [4.583, 7.638, 11.47], [7.372, 3.883, 5.738], [3.384, 2.216, 7.92], [7.768, 0.681, 8.474], [3.17, 9.232, 7.225], [5.41, 7.195, 6.466], [4.326, 4.016, 9.881], [7.632, 6.056, 9.787], [0.783, 9.147, 12.01], [5.585, 6.609, 7.981], [2.811, 0.039, 6.332], [3.269, 0.883, 11.032], [9.612, 7.793, 6.746], [8.996, 4.578, 7.622], [4.389, 8.449, 6.534], [5.712, 3.369, 7.834], [7.771, 7.614, 11.997], [4.261, 0.022, 23.386], [7.223, 6.696, 17.962], [5.733, 0.023, 22.001], [3.509, 10.307, 19.81], [2.968, 8.779, 23.758], [8.253, 7.021, 21.806], [10.012, 7.442, 18.729], [9.07, 7.743, 16.042], [0.626, 1.602, 18.333], [8.256, 3.522, 21.808], [8.082, 9.586, 17.715], [4.261, 3.522, 23.388], [6.845, 5.275, 22.292], [2.227, 6.828, 17.915], [0.557, 5.617, 18.64], [5.728, 7.023, 21.999], [0.162, 1.772, 23.809], [0.161, 8.774, 23.811], [8.301, 0.044, 19.554], [10.339, 0.478, 16.741], [7.968, 3.45, 19.582], [7.126, 1.65, 20.166], [1.817, 5.444, 20.194], [3.008, 0.023, 21.8], [5.409, 8.771, 23.814], [2.075, 8.803, 20.065], [9.513, 3.522, 23.389], [4.632, 7.18, 17.978], [1.594, 5.277, 22.287], [3.638, 10.097, 17.788], [1.366, 3.642, 18.422], [3.948, 4.148, 17.561], [1.598, 1.774, 22.285], [0.477, 7.026, 21.996], [1.474, 9.047, 16.247], [6.848, 1.772, 22.294], [1.754, 1.654, 20.074], [10.242, 10.24, 19.135], [3.349, 8.381, 16.793], [8.263, 6.932, 19.661], [5.733, 3.523, 22.002], [9.355, 5.042, 19.478], [1.597, 8.775, 22.284], [0.482, 0.024, 21.995], [0.159, 5.274, 23.811], [5.406, 5.274, 23.814], [0.506, 5.372, 16.594], [3.042, 3.55, 19.613], [9.511, 7.023, 23.388], [8.259, 0.016, 21.808], [7.512, 8.77, 20.172], [6.923, 5.346, 20.153], [1.589, 4.242, 12.258], [10.104, 9.06, 17.351], [3.006, 3.525, 21.804], [9.516, 0.02, 23.388], [8.219, 5.275, 23.762], [8.222, 1.775, 23.763], [9.642, 5.911, 15.279], [2.966, 5.279, 23.758], [5.492, 1.227, 16.023], [4.306, 5.232, 19.88], [6.846, 8.773, 22.292], [3.001, 7.032, 21.802], [0.48, 3.525, 21.996], [2.969, 1.776, 23.757], [4.258, 7.025, 23.387], [5.409, 1.772, 23.814], [3.393, 7.176, 19.753], [6.761, 3.742, 18.082], [8.219, 8.772, 23.764], [5.642, 5.339, 18.376], [6.427, 6.711, 15.16], [2.122, 1.619, 16.722], [9.033, 2.621, 13.761], [7.1, 8.094, 16.528], [9.778, 9.304, 12.615], [6.087, 0.493, 14.336], [10.184, 1.636, 14.455], [7.52, 1.928, 13.776], [7.362, 9.566, 13.706], [4.133, 1.735, 17.188], [2.678, 5.244, 16.393], [2.7, 3.497, 13.218], [4.622, 8.764, 20.125], [0.354, 5.886, 12.1], [5.056, 8.803, 15.568], [9.304, 2.169, 18.837], [1.198, 0.551, 15.32], [2.64, 4.101, 14.763], [4.145, 1.865, 19.252], [0.373, 6.367, 13.967], [8.975, 4.135, 14.642], [1.054, 7.635, 11.592]]}, "structure_after_r2SCAN": {"cell_angstrom": [10.5, 10.5, 29.0], "elements": "O Si Si Si O O O Si O O O Si Si O Si O Si Si Si O Si O O Si O O O Si Si O O O O O Si O O Si O O Si O O O O Si O O Si O O O O Si O Si O O O Si Si O O Si O O O O O O O O Hf O O Hf O O O O Hf O O Hf Hf O Hf O O O Hf O Hf O O O O O Hf O Hf O O O Hf O O Hf O O Hf Hf O O Hf O O O O Hf Hf O O O O Hf O Hf O O Hf O O O Hf O O O Hf O Hf O O Hf O O V Sc O Sc O O O Sc Sc V O Sc O O Sc O O O O O", "tags": "1110001111100100011011100101100111000101100000110010101100000111001000012121221112122112221111122121211122121111212222112211112222121122222211211111111111111111111111", "positions_angstrom": [[4.297, 3.837, 12.47], [4.747, 4.814, 11.233], [6.639, 7.098, 9.105], [1.159, 3.825, 5.974], [6.919, 7.622, 5.99], [6.469, 1.469, 6.211], [10.102, 3.976, 9.834], [9.351, 2.628, 10.506], [1.946, 9.83, 13.019], [7.863, 10.176, 11.097], [5.049, 7.639, 12.956], [8.874, 3.632, 6.3], [10.361, 4.846, 8.475], [3.848, 6.676, 15.185], [3.841, 4.795, 5.778], [1.033, 4.197, 7.561], [7.846, 0.888, 6.889], [7.27, 0.758, 10.025], [4.185, 10.322, 10.101], [4.77, 3.497, 5.379], [7.686, 6.065, 11.4], [9.925, 1.28, 9.819], [1.114, 10.143, 10.715], [8.081, 8.376, 6.874], [1.217, 0.791, 8.211], [8.979, 5.361, 11.965], [1.856, 8.238, 7.392], [5.235, 7.332, 14.532], [0.378, 0.06, 9.364], [8.982, 2.022, 6.593], [10.392, 9.069, 8.843], [6.257, 5.256, 11.663], [3.849, 9.008, 11.048], [5.792, 7.743, 10.305], [2.26, 1.358, 7.108], [3.602, 4.779, 7.377], [3.718, 9.927, 8.601], [8.236, 9.14, 12.343], [2.317, 4.683, 5.186], [7.732, 2.306, 10.416], [3.101, 0.457, 12.538], [7.567, 8.204, 8.433], [1.594, 2.268, 5.959], [10.159, 4.002, 5.348], [4.715, 6.122, 5.456], [6.066, 3.047, 6.262], [3.875, 6.201, 11.166], [5.669, 0.457, 10.023], [0.318, 7.854, 7.867], [0.245, 6.421, 8.641], [2.377, 1.75, 13.296], [8.157, 9.908, 6.332], [4.485, 0.234, 13.261], [4.162, 3.597, 8.319], [9.733, 2.752, 12.056], [4.615, 7.634, 11.41], [7.372, 3.883, 5.738], [3.384, 2.216, 7.92], [7.768, 0.681, 8.474], [3.17, 9.232, 7.225], [5.41, 7.195, 6.466], [4.327, 4.008, 9.877], [7.654, 6.029, 9.751], [0.858, 9.119, 11.945], [5.585, 6.609, 7.981], [2.811, 0.039, 6.332], [3.319, 0.902, 10.973], [9.612, 7.793, 6.746], [8.996, 4.578, 7.622], [4.389, 8.449, 6.534], [5.712, 3.369, 7.834], [7.839, 7.616, 11.905], [4.511, 0.014, 23.152], [7.444, 6.723, 17.713], [5.983, 0.015, 21.767], [3.732, 10.296, 19.575], [3.218, 8.771, 23.524], [8.503, 7.013, 21.572], [10.218, 7.448, 18.53], [9.285, 7.752, 15.823], [0.844, 1.619, 18.108], [8.507, 3.514, 21.574], [8.291, 9.582, 17.491], [4.511, 3.514, 23.154], [7.095, 5.267, 22.058], [2.428, 6.807, 17.703], [0.751, 5.621, 18.457], [5.978, 7.015, 21.765], [0.412, 1.764, 23.575], [0.412, 8.765, 23.577], [8.519, 0.046, 19.333], [10.532, 0.468, 16.559], [8.185, 3.455, 19.338], [7.364, 1.657, 19.931], [2.052, 5.428, 19.972], [3.258, 0.015, 21.566], [5.659, 8.763, 23.58], [2.306, 8.786, 19.818], [9.763, 3.514, 23.155], [4.838, 7.177, 17.766], [1.845, 5.269, 22.053], [3.814, 10.084, 17.561], [1.631, 3.678, 18.155], [4.178, 4.103, 17.306], [1.848, 1.766, 22.051], [0.727, 7.017, 21.762], [1.654, 9.031, 16.053], [7.098, 1.764, 22.06], [1.974, 1.673, 19.837], [10.449, 10.252, 18.934], [3.522, 8.36, 16.598], [8.458, 6.936, 19.425], [5.983, 3.515, 21.768], [9.564, 5.054, 19.291], [1.847, 8.767, 22.05], [0.732, 0.016, 21.761], [0.41, 5.266, 23.577], [5.656, 5.266, 23.58], [0.625, 5.383, 16.428], [3.278, 3.552, 19.385], [9.761, 7.015, 23.154], [8.509, 0.008, 21.574], [7.725, 8.773, 19.941], [7.13, 5.351, 19.905], [1.667, 4.216, 12.005], [10.314, 9.045, 17.156], [3.256, 3.517, 21.57], [9.766, 0.012, 23.154], [8.469, 5.267, 23.528], [8.472, 1.767, 23.529], [9.755, 5.868, 15.124], [3.216, 5.27, 23.524], [5.731, 1.177, 15.909], [4.543, 5.213, 19.622], [7.096, 8.765, 22.058], [3.251, 7.024, 21.568], [0.73, 3.517, 21.762], [3.219, 1.767, 23.523], [4.508, 7.016, 23.153], [5.66, 1.764, 23.58], [3.629, 7.162, 19.532], [7.011, 3.763, 17.818], [8.469, 8.764, 23.53], [5.878, 5.346, 18.11], [6.613, 6.654, 14.991], [2.319, 1.613, 16.493], [9.094, 2.565, 13.708], [7.335, 8.146, 16.266], [9.858, 9.273, 12.547], [6.185, 0.42, 14.234], [10.25, 1.548, 14.321], [7.585, 1.855, 13.644], [7.504, 9.459, 13.739], [4.325, 1.751, 16.987], [2.816, 5.188, 16.25], [2.694, 3.489, 13.067], [4.847, 8.76, 19.879], [0.402, 5.854, 11.931], [5.235, 8.766, 15.395], [9.54, 2.224, 18.575], [1.359, 0.522, 15.132], [2.529, 4.122, 14.58], [4.373, 1.859, 19.036], [0.492, 6.258, 13.798], [9.051, 4.054, 14.613], [1.128, 7.622, 11.491]]}, "run_times": ["melt and quench of 2 cells with the learned potential PET-MAD, 64 runs (166 atoms): 2,687 to 6,491 s each on 4 vCPUs (AMD EPYC, Intel Xeon).", "r²SCAN relaxation, 128 runs (166 atoms): 112 to 1,077 s each on 16 vCPUs (AMD EPYC, Intel Xeon).", "HSE06 single point, 4 runs (166 atoms): 555 to 1,062 s each on 16 vCPUs (AMD EPYC, Intel Xeon)."]}